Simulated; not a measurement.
{"formula": "Rb3Cd2Cl2F5", "space_group": "I4/mmm", "property": "relaxed structure and formation energy", "method": {"name": "r²SCAN", "program": "dft", "known_error": "On oxides and halides in our tests, it missed measured formation enthalpies by 0.07 eV per atom and volumes by 1% on average. Its competing phases and elements may have used any of our builds. Put on one zero, their energies agreed within 0.13 meV per atom in nine of ten, but about one magnetic run in fifty ended in another state."}, "notes": ["A learned potential took the relaxation's first steps, and DFT finished it. No distortion of lower symmetry was looked for, except any that an order of spins or orbitals brings, so the crystal may be unstable against one.", "The hull is built from a list of measured and predicted phases of these elements, in the same method. Most of those were relaxed by a learned potential and then loosely by DFT, which in a few left the potential's cell as it was.", "A label such as Rb1 counts that element's sites, in the structure's order.", "The formation energy is relative to bcc Rb, hcp Cd, Cl₂ molecules and F₂ molecules.", "Our list of phases has no other structure of this formula, so none was compared.", "The gap of a halide in r²SCAN is typically 25 to 35% too narrow, by our tests."], "structure": {"cell": {"a": 4.514, "c": 24.503}, "sites": [["Rb", "2a", 0, 0, 0], ["Rb", "4e", 0, 0, 0.1685], ["Cd", "4e", 0, 0, 0.4106], ["Cl", "4e", 0, 0, 0.306], ["F", "2b", 0, 0, 0.5], ["F", "8g", 0, 0.5, 0.0859]], "relaxed_in": "r²SCAN", "before_relaxation": {"source": "a calculated one from the Alexandria database", "space_group": "I4/mmm", "cell": {"a": 4.6, "c": 24.96}, "sites": [["Rb", "2a", 0, 0, 0], ["Rb", "4e", 0, 0, 0.1702], ["Cd", "4e", 0, 0, 0.4107], ["Cl", "4e", 0, 0, 0.3078], ["F", "2b", 0, 0, 0.5], ["F", "8g", 0, 0.5, 0.0862]]}}, "values": {"formation_energy_eV_per_atom": -2.514, "energy_above_hull_meV_per_atom": 1, "cohesive_energy_eV_per_atom": 3.46, "band_gap_eV": 4.23, "gap_is_direct": false, "least_direct_gap_eV": 4.42, "density_g_per_cm3": 4.3, "volume_Å3_per_atom": 20.8, "magnetic_order": "none", "dimensions_of_bonding": 3, "is_polar": false, "nearest_neighbours_Å": {"Cd–F": 2.19, "Cd–Cl": 2.56, "Rb–F": 3.03}, "neighbours": {"Rb1": "12 F (8 at 3.09 and 4 at 3.19 Å) [RbF₁₂ cuboctahedron]", "Rb2": "4 F at 3.03 Å and 5 Cl (4 at 3.25 and 1 at 3.37 Å)", "Cd": "5 F (1 at 2.19 and 4 at 2.26 Å) and 1 Cl at 2.56 Å [CdF₅Cl octahedron]", "Cl": "1 Cd at 2.56 Å and 5 Rb (4 at 3.25 and 1 at 3.37 Å)", "F1": "2 Cd at 2.19 Å (180° apart) and 4 Rb at 3.19 Å", "F2": "2 Cd at 2.26 Å (176° apart) and 4 Rb (2 at 3.03 and 2 at 3.09 Å)"}, "shortest_distances_of_other_pairs_Å": {"Rb–Cd": 3.73}, "lowest_mixture_of_other_formulas": [{"formula": "Rb2CdCl2F2", "space_group": "I4/mmm", "share_of_atoms": 0.583, "formation_energy_eV_per_atom": -2.374, "structure_is_from": "Alexandria"}, {"formula": "RbCdF3", "space_group": "Pm-3m", "share_of_atoms": 0.417, "formation_energy_eV_per_atom": -2.712, "structure_is_from": "the Materials Project"}], "energy_above_that_mixture_meV_per_atom": 1}, "notes_on_the_results": {"notes": ["Through its 1 Cl and 5 F, Cd shares corners with 5 Cd (Cd–F–Cd 176 to 180°). That count leaves out Rb.", "The relaxed crystal is itself among the listed phases, one from Alexandria.", "No moments survive from a start with parallel spins.", "The band gap is indirect, from the zone-boundary point k = (0.5, 0.5, 0) to Γ. The least direct gap lies at Γ. Here k is in the reciprocal axes of the conventional cell."]}, "run_times": {"relaxation_and_ground_state": ["The learned potential PET-MAD, first guess at the structure, which DFT may not use (12 atoms): 15 s on 4 vCPUs (Intel Xeon).", "r²SCAN single point, 2 runs (12 atoms): 13 s (144 k-points) and 14 s (49 k-points, spin-polarised) on 4 vCPUs (Intel Xeon).", "r²SCAN relaxation (12 atoms, 49 k-points, 4 steps): 15 s on 4 vCPUs (Intel Xeon).", "r²SCAN single point with band energies, 2 runs (12 atoms, 49 k-points): 7 s (bands at 15 k-points) and 14 s (bands at 49 k-points) on 4 vCPUs (Intel Xeon).", "Together these used 5.2 vCPU-minutes."]}}